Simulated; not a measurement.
{"formula": "MnRu4Ga3", "space_group": "I4/mmm", "property": "altermagnetism and spin splitting", "method": {"name": "r²SCAN", "program": "dft", "known_error": "Its classing of a given order agreed with a second analysis for all 137 antiferromagnets in our tests, so it is as sure as the calculated order and structure."}, "notes": ["In the calculated order, spins are opposed in half of the Mn–Mn pairs at 4.23 Å and in half at 5.98 Å. The real crystal's pattern can be another.", "The remaining notes are on the crystal's structure and ground state.", "r²SCAN can give a metal moments that are too large, or that the real one lacks, and can choose the wrong order."], "values": {"is_altermagnet": false, "largest_spin_moment_within_a_sphere_μB": 3.11}, "structure": {"cell": {"a": 4.226, "c": 11.978}, "sites": [["Mn", "2a", 0, 0, 0], ["Ru", "8g", 0, 0.5, 0.1249], ["Ga", "2b", 0, 0, 0.5], ["Ga", "4e", 0, 0, 0.2496]], "relaxed_in": "r²SCAN", "starting_structure": "a calculated one from the Alexandria database"}, "ground_state": {"method": "r²SCAN", "program": "dft", "energy_above_hull_meV_per_atom": 0, "magnetic_order": "antiferromagnetic"}, "notes_on_the_results": {"notes": ["It isn't an altermagnet, since a translation takes one spin's atoms to the other's, which makes the two spins' bands the same at every k-point. None of the orders that were searched is one."]}}